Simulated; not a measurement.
{"formula": "CaLa2N2", "space_group": "Immm", "property": "optical response and colour of a metal", "method": {"name": "r²SCAN", "program": "dft", "known_error": "In our tests on 21 metals, its reflectance near 633 nm missed the measured one by 4 percentage points in the median, but by 19 to 28 in copper, TiN and AuAl₂, and in an earlier test by 38 in VN."}, "notes": ["The spectrum is that of independent particles, without local fields or spin–orbit coupling. The free electrons' damping isn't calculated, but taken as 0.1 eV. The transitions between bands are smeared by 0.1 eV, and their lifetimes, which would smooth peaks and dips, are left out.", "A reflectance is a flat surface's at normal incidence, and the colour is that of its mirror reflection in daylight. They and ε are means over polarisations. The film is free-standing and has that mean ε, and the sunlight is AM1.5G. The sphere is far smaller than the wavelength, and a value for a range is a mean over photon energy. The dip is the lowest clear local minimum from 390 to 750 nm, and its place is only rough.", "These are the figures of the magnetic order that is given, and can change much with that order. The plasma energy and colour can be far off if the moments are false. r²SCAN misplaces the f levels of La, so the transitions from or to them are unreliable.", "The lowest plasmon is taken as the first energy at which ε₁ rises through zero with an ε₂ under 2, or under 5 if that zero is sharp. The strongest peak of energy loss can lie far higher. Over 8 eV ε₁ often grazes zero, so the plasmon can be many eV wide, and another zero could have counted. Its energy hasn't been tested against measurement."], "caution": "The crystal's structure or ground state is in some doubt; see the notes after the results.", "structure": {"cell": {"a": 3.662, "b": 5.413, "c": 11.102}, "sites": [["Ca", "2a", 0, 0, 0], ["La", "4i", 0, 0, 0.3158], ["N", "4j", 0.5, 0, 0.1737]], "relaxed_in": "r²SCAN", "starting_structure": "a calculated one from the Alexandria database"}, "values": {"unscreened_plasma_energy_of_free_electrons_eV": 2.84, "least_unscreened_plasma_energy_over_polarisations_eV": 1.15, "polarisation_of_plasmon_and_onset": "along b", "lowest_plasmon_eV": 10.95, "interband_onset_eV": null, "reflectance_percent": {"450 nm": 23, "550 nm": 16, "633 nm": 21, "650 nm": 24}, "permittivity_at_633_nm": {"ε1": 3.0, "ε2": 3.6}, "dip_in_reflectance": {"wavelength_nm": 560, "reflectance_percent": 16}, "interband_ε2": {"0.5 eV": 11, "0.75 eV": 7.9, "1 eV": 7.1, "1.25 eV": 5.9, "1.5 eV": 5.8, "2 eV": 3.5, "3 eV": 5.4, "5 eV": 7.2}, "colour_CIELAB": {"L*": 48, "a*": 11, "b*": -11, "C*": 16}, "sunlight_absorbed_by_an_opaque_piece_percent": 67, "daylight_through_a_10_nm_film_percent": 71, "width_of_hyperbolic_range_eV": 0.19, "absorption_of_a_small_sphere_in_water_um2_per_um3": {"400 to 700 nm": 12, "700 to 1350 nm": 15}, "mean_interband_ε2_from_800_to_2500_nm": 7.3}, "ground_state": {"method": "r²SCAN", "program": "dft", "energy_above_hull_meV_per_atom": 109, "magnetic_order": "ferromagnetic", "kind_of_order_is_decided_in_this_method": false}, "notes_on_the_results": {"notes": ["The free electrons' plasma energy is 2.84 eV (3.3 along a, 3.5 along b and 1.1 along c). The plasmon is given for light polarised along b, where the crystal conducts best. That polarisation's ε₁ first rises through zero at 1.34 eV, but with an ε₂ of 3.4 that is too damped to count as a plasmon. With such a loss a zero counts only if its width is under a fifth of its energy, and this one's width is 0.37 eV. The lowest zero that is sharp, or has little loss, is the plasmon at 10.95 eV.", "Up to 8 eV, the mean ε₂ of the transitions between bands has a local peak of 7.2 at 5.0 eV. For light polarised along b, the ε₂ of the transitions between bands is already over 1 at 0.3 eV, the lowest energy that is looked at, so no onset is given. A clear window, in which it stays under 1 just above the plasmon, is looked for only where the plasmon lies under 5 eV.", "At 633 nm, by axis, ε is 0.48 + 2.6i along a, 0.77 + 2.7i along b and 7.8 + 5.6i along c. Depending on the polarisation, it reflects 19% along a, 17% along b and 28% along c, a contrast of 11 points.", "Between 0.5 and 5 eV, a small sphere of it in water absorbs with its most prominent peak at 1.79 eV, where its cross-section for each volume is 24 μm² per μm³ and ε is −1.7 + 4.0i for the polarisation that absorbs most. By 5 eV that cross-section has risen further, to 47. The sphere's plasmon needs ε₁ near −3.5 and a small ε₂.", "From 0.38 eV to 0.57 eV the crystal is hyperbolic: ε₁ is negative for one polarisation and positive for another, and in both larger in size than ε₂. The loss matters least at 0.45 eV, where ε is −42 + 36i along a, −50 + 14i along b and 10 + 8.7i along c. Its lower end is set by the positive ε₁, and just beyond it ε is 8.0 + 8.3i along c. Its upper end is set by the positive ε₁, and just beyond it ε is 10 + 10i along c.", "The remaining notes are on the crystal's structure and ground state.", "The magnetic order is undecided, since no order with opposed spins was tried. DFT often gives a metal weak moments that the real one lacks, so this one's may not be real."]}, "run_times": {"this_property": ["r²SCAN single point with independent-particle optics (5 atoms, 960 k-points, 480-point k-mesh for the optics, 84 bands, k·p interpolation between the k-points, spin-polarised): 3.3 min on 4 vCPUs (Intel Xeon)."]}}